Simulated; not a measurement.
{"formula": "V4GeC2", "space_group": "R-3m", "property": "magnetic ground state among collinear orders", "method": {"name": "r²SCAN", "program": "dft", "known_error": "On metals of V to Ni other than oxides and halides in our tests, it told rightly whether a magnet has a net moment or is an antiferromagnet in 82 of 96, made strong magnets' net moments 14% too large on average, and gave moments to 13 of 22 that have no magnetic order. Its competing phases and elements may have used any of our builds. Put on one zero, their energies agreed within 0.13 meV per atom in nine of ten, but about one magnetic run in fifty ended in another state."}, "notes": ["The moments are spins alone, and a site's is that within a sphere whose radius is about 0.4 of its atom's shortest bond.", "A label such as V2 counts that element's sites, in the structure's order.", "The polarisation is averaged over about 0.1 eV.", "Moments that are too large can reverse the polarisation's sign, as they do in iron.", "In our tests r²SCAN made most magnetic metals' net moments too large, a few by over half. A weak moment can be several times too large, and even a large one may not be real."], "caution": "Some of these results are doubtful; see the notes after them.", "structure": {"cell": {"a": 2.917, "c": 32.653}, "sites": [["V", "6c", 0, 0, 0.1325], ["V", "6c", 0, 0, 0.2691], ["Ge", "3a", 0, 0, 0], ["C", "6c", 0, 0, 0.4317]], "relaxed_in": "r²SCAN", "starting_structure": "a calculated one from the Alexandria database"}, "values": {"magnetic_order": "ferromagnetic", "kind_of_order_is_decided_in_this_method": false, "net_moment_μB_per_formula_unit": 1.76, "magnetisation_T": 0.26, "site_moments_μB": {"V2": 0.64, "C": -0.04}, "spin_polarisation_at_fermi_level_percent": 9, "list_of_orders": [{"order": "parallel spins", "energy_meV_per_magnetic_atom": 0}, {"order": "spins opposed in none of the V2–V2 pairs at 2.92 Å, none at 4.52 Å and all at 6.90 Å", "energy_meV_per_magnetic_atom": 1.6}, {"order": "spins opposed in 1/3 of the V2–V2 pairs at 2.92 Å, 1/6 at 4.52 Å and 1/6 at 6.90 Å (0.4 μB on V)", "energy_meV_per_magnetic_atom": 23}, {"order": "spins opposed in 2/3 of the V2–V2 pairs at 2.92 Å, 1/3 at 4.52 Å and 1/3 at 6.90 Å (0.4 μB on V)", "energy_meV_per_magnetic_atom": 26}]}, "ground_state": {"method": "r²SCAN", "program": "dft", "energy_above_hull_meV_per_atom": 96}, "notes_on_the_results": {"notes": ["By their coarse meshes of k-points, the list's energies can be several meV off.", "The magnetic order is undecided, since the lowest states are too close to rank with confidence. One of them has opposed spins and no net moment, and the values are for another.", "This is the lowest state found from 14 collinear starts. The list's distances and energies, per magnetic atom, are from rougher runs with fewer k-points, on the structure relaxed from parallel spins. With the full k-points, and relaxed only where that promised a gain, the best other state lies 0.6 meV per magnetic atom higher. The list leaves out further states, from +27 up. The atoms that count as magnetic here are half of the V."]}}